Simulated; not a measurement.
{"formula": "Fe5Ge2", "space_group": "C2/m", "property": "magnetocrystalline anisotropy and orbital moments", "method": {"name": "r²SCAN with spin–orbit coupling, in the projected form, by second variation, summed by tetrahedra, without the spins' canting", "program": "dft", "known_error": "On 20 ferromagnetic metals in our tests, given their measured structures and orders, it had the measured easy direction for 16 and the anisotropy constant within a factor of two for 10, but another order can reverse its sign. r²SCAN has no unique form for spins that can tilt. On 60 random magnets with small cells, in the DFT code but with smearing, older PAW data and coarser k-meshes, the spin–orbit part in its multicollinear form, which we trust less, differed from the projected form's by a median of 21%, and had the other sign for 6."}, "notes": ["Spin–orbit coupling is added to the collinear state by second variation. In r²SCAN the spin moments within atomic spheres are Fe1 2.72, Fe2 2.74, Fe3 2.74, Ge −0.07 μB.", "The anisotropy is for 0 K, and includes the dipolar energy. We haven't tested the orbital moments against measurements.", "An element's sites are numbered as they come in the structure.", "The remaining notes are on the crystal's structure and ground state.", "r²SCAN puts the magnetic metals Cr, Fe and Co too low in energy beside many of their compounds, so one that has been made can seem unstable, most of all where that element is among its competing phases.", "r²SCAN can give a metal moments that are too large, or that the real one lacks, and can choose the wrong order."], "caution": "Some of these results are doubtful; see the notes after them.", "values": {"anisotropy_constant_MJ_per_m3": 0.022, "anisotropy_energy_meV_per_magnetic_atom": 0.0024, "hard_axis": "[1 0 −0.28]", "direction_is_clear_of_the_k_point_error": false, "spin_magnetisation_T": 1.75, "orbital_moments_μB": {"spins along b": {"Fe1": 0.06, "Fe2": 0.062, "Fe3": 0.056}, "spins along [0.21 0 1]": {"Fe1": 0.057, "Fe2": 0.061, "Fe3": 0.056}}}, "structure": {"cell": {"a": 8.441, "b": 3.205, "c": 6.479, "beta": 93.85}, "sites": [["Fe", "2a", 0, 0, 0], ["Fe", "4i", 0.1408, 0, 0.428], ["Fe", "4i", 0.2955, 0, 0.86], ["Ge", "4i", 0.4175, 0, 0.2769]], "relaxed_in": "r²SCAN", "starting_structure": "a calculated one from the Alexandria database"}, "ground_state": {"method": "r²SCAN", "program": "dft", "energy_above_hull_meV_per_atom": 59, "magnetic_order": "ferromagnetic"}, "notes_on_the_results": {"notes": ["The easiest direction comes out as b. Spins along [0.21 0 1] cost 0.0024 meV per magnetic atom more, and along [1 0 −0.28], the hardest, 0.0835. The barrier between the first two is K = 0.022 MJ/m³, to within about 0.019 from the k-points and how they are summed. K is too near its error, so which direction is easier isn't settled.", "In meV per magnetic atom, the energy along [0.21 0 1] less that along b is made of −0.0026 from spin–orbit coupling in second variation with smearing, +0.0000 from removing the smearing and +0.0051 from the dipolar fields between the atoms (without a sample's shape). Half the change in each element's spin–orbit energy is Fe +0.0061, Ge −0.0085. That splits what two elements cause together equally between them, and would add up to the first part if second order were exact.", "Orbital moments are means over a site's atoms, projected on orthogonalised (Löwdin) atomic orbitals, in second variation, and positive where parallel to the atom's spin.", "The anisotropy field 2|K|/M would be 0.0320 T and the hardness 0.10, but no field, magnetic hardness or energy product is given as a value, since K's sign isn't settled.", "The elements' parts nearly cancel, so second variation may be far off a self-consistent result.", "The dipolar part is summed over the spin density of the run without spin–orbit coupling. It leaves out each atom's field on itself, taking an atom to be all the points that lie nearest to it. With touching spheres as the atoms, it would be +0.0050 meV per magnetic atom, in place of +0.0051.", "In its projected form, r²SCAN sees the spin density only along the direction that is being tested, so a tilt of the spins away from that direction has no exchange field. Symmetry lets the spins cant when they lie along some of these directions. The projected form leaves out the energy of that canting, which can exceed the whole anisotropy, and reverse its sign.", "The finest k-mesh has 3,840 points. The directions' energies are summed on it by tetrahedra, which have no smearing but converge more slowly with the k-mesh. The density, the spin and orbital moments and the elements' shares have a Gaussian smearing of 0.1 eV. The PAW data and the cutoff, of 561 eV, are the defaults of the DFT code."]}, "run_times": {"this_property": ["r²SCAN single point (7 atoms, 480 k-points, spin-polarised): 29 s on 4 vCPUs (Intel Xeon).", "NumPy and SciPy, dipolar sum over the spin density: 3 s on 4 vCPUs (Intel Xeon).", "r²SCAN single point with force-theorem magnetic anisotropy, continued from the converged state (7 atoms, 480 k-points, 3,840-point k-mesh for the non-self-consistent bands, spin-polarised): 6.1 min on 4 vCPUs (Intel Xeon).", "Together these used 27 vCPU-minutes."]}}